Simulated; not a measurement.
{"formula": "AgCd2AlSe4", "space_group": "I-42m", "property": "band gap", "method": {"name": "HSE06, without phonons or spin–orbit coupling, but for the values that name the coupling", "program": "dft", "known_error": "In our tests on 80 compounds of Cu or Ag, HSE06 missed the measured gap by 0.35 eV on average, and was usually too narrow."}, "values": {"band_gap_eV": 1.85, "gap_type": "direct", "valence_top_at": "Γ", "conduction_bottom_at": "Γ", "least_direct_gap_eV": 1.85, "band_gap_with_spin_orbit_eV": 1.79}, "structure": {"cell": {"a": 6.05, "c": 11.49}, "sites": [["Ag", "2a", 0, 0, 0], ["Cd", "4d", 0, 0.5, 0.25], ["Al", "2b", 0, 0, 0.5], ["Se", "8i", 0.2317, 0.2317, 0.3837]], "relaxed_in": "r²SCAN+rVV10", "starting_structure": "a calculated one, made by putting other elements into a structure from the Materials Project or the Crystallography Open Database and relaxing it with the learned potential PET-OMat"}, "ground_state": {"method": "r²SCAN+rVV10", "program": "dft", "energy_above_hull_meV_per_atom": 0, "band_gap_eV": 1.29, "magnetic_order": "none"}, "notes_on_the_results": {"notes": ["The gap with spin–orbit coupling is HSE06's, less the 0.06 eV that the coupling takes from the gap in r²SCAN on this structure."]}, "run_times": {"this_property": ["HSE06 single point with band energies (8 atoms, 75 k-points, bands at 2 k-points): 85 s on 16 vCPUs (Intel Xeon).", "r²SCAN single point, 2 runs (8 atoms): 5 s (75 k-points) and 8 s (200 k-points) on 4 vCPUs (AMD EPYC).", "r²SCAN single point with band energies, 2 runs (8 atoms, 75 k-points): 9 s (bands at 3 k-points) and 13 s (bands at 49 k-points) on 4 vCPUs (AMD EPYC).", "r²SCAN+SOC single point with band energies (8 atoms, 75 k-points, with a search for the band edges): 1.9 min on 16 vCPUs (Intel Xeon).", "Together these used 56 vCPU-minutes.", "Of these, the runs added for a study of the band edges with spin–orbit coupling used 33 vCPU-minutes."]}}